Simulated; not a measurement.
{"formula": "CeAu2In4", "space_group": "Pnma", "property": "Bader charges", "method": {"name": "r²SCAN, with Bader's analysis of the density", "program": "our DFT code", "known_error": "In our tests on over 100 crystals, our DFT code's and VASP's mean charges of an element differed by 0.01 e in the median, and by about 0.3 e at most, in perchlorates, where our DFT code's match a calculation with all the electrons."}, "notes": ["Sites are numbered by element in the order of the structure's list, and are given only where an element's atoms differ by 0.05 e or more.", "A Bader charge is not an oxidation state: in a salt it's usually smaller, and in an alloy it also counts how the atoms share the space.", "Our own script averages the atoms' charges, and gives any maximum of the density on a bond between two like atoms of a non-metal or metalloid to those atoms.", "The values leave out spin–orbit coupling.", "The remaining notes are on the crystal's structure and ground state.", "r²SCAN leaves the 4f electron of trivalent Ce at the Fermi level, which can make an insulator a metal. A partly filled 4f shell has several states in r²SCAN, and a calculation can end in one that is up to 0.1 eV per atom above the lowest.", "r²SCAN can give a metal moments that are too large, or that the real one lacks, and can choose the wrong order."], "caution": "Some of these results are doubtful; see the notes after them.", "structure": {"cell": {"a": 18.519, "b": 4.698, "c": 7.47}, "sites": [["Ce", "4c", 0.1406, 0.25, 0.0241], ["Au", "4c", 0.2164, 0.25, 0.5345], ["Au", "4c", 0.4629, 0.25, 0.742], ["In", "4c", 0.0657, 0.25, 0.4817], ["In", "4c", 0.3104, 0.25, 0.2352], ["In", "4c", 0.3155, 0.25, 0.8265], ["In", "4c", 0.4645, 0.25, 0.357]], "relaxed_in": "r²SCAN", "starting_structure": "a measured one from the Crystallography Open Database"}, "values": {"mean_charges_e": null}, "ground_state": {"method": "r²SCAN", "program": "our DFT code", "energy_above_hull_meV_per_atom": 0, "magnetic_order": "ferrimagnetic", "kind_of_order_is_decided_in_this_method": false}, "notes_on_the_results": {"notes": ["A run for this analysis departs from the ground state's: a moment differs by 2.12 μB. So one of the two isn't converged, or they are in different states. For that reason its figures, which follow, don't count as the crystal's values.", "Bader charges, in e, as each element's mean: Ce +1.42, Au −1.24 and In +0.26.", "Where an element's atoms differ, their charges by site are: In1 +0.50, In2 +0.12, In3 +0.30 and In4 +0.14.", "The atoms' regions have mean volumes, in Å³, of: Ce 22.8, Au 26.2 and In 21.8.", "The remaining notes are on the crystal's structure and ground state.", "The magnetic order is undecided, since the lowest states are too close to rank with confidence."]}, "run_times": {"this_property": ["Our DFT code, r²SCAN single point with Bader charges (28 atoms, 192 k-points, spin-polarised): 64 min on 16 vCPUs (Intel Xeon)."]}}